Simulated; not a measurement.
{"material": "amorphous Si₅₃B₄₇ oxynitride with 25% N", "nominal_atomic_percent": {"B": 18.3, "N": 15.27, "O": 45.8, "Si": 20.63}, "how_its_cells_were_made": "The learned potential PET-MAD-S 1.6 cooled 6 melts of about 101 atoms (starting temperature 3900 to 4500 K) at 110 to 120 K/ps, with its pressure corrected to DFT's, to 45% of their starting temperature, and then to 300 K in a few ps. VASP, in r²SCAN+rVV10 without spin, then relaxed each glass's atoms and volume at 0 K. Springs kept the hot anions from pairing. So fast a quench leaves more disorder than a real glass has, and the composition may really crystallise or unmix.", "caution": "Some of these results are doubtful; see the notes after them.", "cell": "Number 5 of 6. One cell's values scatter about the glass's.", "atoms_in_the_cell": {"B": 19, "N": 15, "O": 46, "Si": 20}, "structure": {"method": "A learned potential's quench, last relaxed in r²SCAN+rVV10 by our DFT code.", "cubic_cell_side_angstrom": 11.384, "positions_angstrom": {"B": [[7.48, 11.36, 7.33], [6.11, 5.6, 4.85], [3.8, 9.99, 7.23], [10.65, 5.45, 2.87], [4.57, 7.45, 4.69], [3.6, 3.79, 10.98], [8.23, 6.2, 3.63], [2.8, 10.94, 1.2], [5.15, 4.87, 11.12], [2.22, 8.23, 4.02], [0.14, 1.64, 4.63], [7.63, 11.3, 3.05], [3.62, 5.25, 4.01], [8.89, 8.19, 5.04], [5.12, 0.06, 5.76], [6.87, 10.25, 9.6], [7.64, 0.43, 5.5], [7.27, 4.0, 3.25], [7.03, 8.26, 4.86]], "N": [[3.84, 5.17, 10.56], [4.71, 6.01, 4.46], [6.46, 10.77, 2.39], [10.73, 10.46, 11.06], [8.76, 11.08, 2.14], [6.46, 0.28, 6.28], [8.03, 7.55, 4.07], [4.92, 3.49, 0.15], [4.05, 11.03, 6.56], [7.19, 5.27, 3.94], [8.69, 0.23, 6.49], [10.53, 1.51, 3.53], [2.58, 4.62, 3.61], [7.29, 10.3, 10.92], [11.02, 4.14, 3.29]], "O": [[7.75, 0.63, 4.17], [10.71, 11.37, 8.87], [1.88, 6.53, 9.17], [9.66, 2.84, 1.28], [3.71, 10.6, 2.17], [8.11, 7.06, 7.68], [9.24, 1.48, 10.51], [2.02, 6.71, 0.4], [1.45, 2.84, 1.83], [7.91, 9.02, 5.65], [5.87, 9.39, 9.18], [9.35, 5.9, 2.91], [2.47, 3.09, 10.83], [11.03, 9.88, 6.67], [10.05, 10.48, 4.43], [0.07, 8.34, 1.09], [3.37, 8.09, 4.74], [8.32, 3.94, 10.72], [8.37, 3.22, 3.43], [0.28, 6.18, 2.36], [5.68, 8.22, 4.97], [6.98, 4.98, 8.71], [0.12, 10.77, 2.23], [6.22, 3.67, 2.47], [2.23, 7.86, 2.71], [6.29, 5.6, 11.17], [0.93, 7.59, 6.91], [3.96, 7.79, 10.24], [3.6, 8.91, 7.95], [8.51, 6.56, 10.19], [11.33, 0.94, 5.78], [1.1, 8.75, 4.61], [7.45, 11.04, 8.62], [0.41, 1.6, 10.99], [7.17, 1.98, 0.69], [5.44, 7.05, 8.14], [0.6, 8.86, 9.21], [9.39, 8.9, 9.11], [6.43, 5.65, 6.18], [4.9, 0.26, 4.39], [1.98, 9.98, 0.67], [4.91, 1.52, 2.05], [10.63, 6.66, 8.66], [2.69, 0.83, 0.74], [1.24, 2.43, 4.47], [10.14, 7.82, 5.38]], "Si": [[10.23, 11.13, 5.96], [1.3, 3.57, 3.29], [0.69, 7.39, 8.5], [10.63, 0.66, 10.39], [7.55, 5.25, 10.22], [10.7, 9.81, 9.46], [4.77, 8.28, 8.94], [6.73, 6.19, 7.66], [9.16, 7.31, 8.9], [1.72, 2.07, 0.45], [0.37, 9.9, 0.89], [4.94, 0.08, 2.81], [7.51, 10.65, 1.04], [8.59, 2.56, 0.11], [2.9, 6.56, 10.44], [10.2, 11.3, 3.03], [5.79, 2.62, 1.32], [1.17, 7.28, 1.63], [9.87, 2.93, 2.9], [0.13, 8.54, 5.88]]}}, "density": {"method": "The volume that VASP's r²SCAN+rVV10 gave after the learned potential's quench.", "known_error": "It was 4% from the measured density (root mean square) in 45 oxide glasses and dense films.", "caution": "Some of these results are doubtful; see the notes after them.", "g_per_cm3": 1.93, "notes_on_the_results": {"caution": ["In this cell, 12% of the volume lies over 2.2 Å from any atom, where another cell of this glass has 1%. Such holes can put the density, the conductivity and the dielectric constants far under a dense film's."]}}, "thermal_conductivity": {"method": "Calculated by the harmonic theory of Allen and Feldman, in r²SCAN+rVV10 without spin, by our plane-wave PAW DFT code. That relaxed the cell's atoms again at its volume, to 0.003 eV/Å, and found its force constants by perturbation theory, at 500 eV and Γ. They were interpolated to 4×4×4 wavevectors, with the long-ranged forces of the Born charges. A mode's diffusivity sums its couplings to the others by the heat flux, and we gave that sum's delta function a Gaussian's standard deviation of 1.8 meV, which is four spacings of the lower half of the modes. The modes have Bose–Einstein statistics, and the structure is frozen at every temperature. Anharmonicity, the long free paths of sound waves, any electrons' heat and a film's interfaces are left out.", "known_error": "It usually reads low, and it failed its check on films. For about 55 bulk oxide glasses at room temperature, it gave a median 0.8 of the measured value, and 0.65 to 1.1 for eight in ten. About a quarter of those were measured as diffusivities, which we multiplied by our own heat capacities. For 19 oxide and nitride films the median was 0.8 too, but that range was 0.5 to 1.6, and it predicted the changes between one laboratory's films no better than assuming none. In–Zn and In–Ga–Zn oxides read 0.45 to 0.75, and no oxide of Hf or Zr could be checked. Other temperatures are nearly unchecked, and the cold values can be much lower still, as Si₃N₄'s was at 100 K.", "cautions": ["Some of these results are doubtful; see the notes after them."], "at_300_k_w_per_m_k": 0.759, "along_x_y_and_z_at_300_k_w_per_m_k": [0.94, 0.629, 0.708], "by_temperature_w_per_m_k": {"100 K": 0.35, "150 K": 0.498, "200 K": 0.609, "250 K": 0.693, "300 K": 0.759, "400 K": 0.854, "500 K": 0.918, "600 K": 0.962}, "notes_on_the_results": {"cautions": ["In this cell, some interpolated modes away from Γ are imaginary, and are left out."]}}, "dielectric_response": {"method": "Perturbation theory in r²SCAN+rVV10 by our DFT code, on a shifted 2×2×2 mesh, with the ions' part from the harmonic modes at Γ. One soft mode can dominate that part in a cell.", "known_error": "These weren't themselves checked against measurements. In 356 oxide cells both constants were a median 2% above those of a method in VASP, whose static constant erred by about 25% against measured oxides. That one was 1.6 to 1.8 times too high for five of nine films with much La or Zr, and only 0.4 to 0.6 of the four highest measured constants, those of Nb₂O₅, SrTa₂O₆, LaLuO₃ and a bismuth borate.", "electronic_dielectric_constant": 2.27, "static_dielectric_constant": 3.87, "mean_born_charges_e": {"B": 2.07, "N": -1.87, "O": -1.65, "Si": 3.23}}, "notes_on_the_results": {"caution": ["In this cell, as last relaxed in r²SCAN+rVV10 by our DFT code, boron has only two neighbours within 2 Å at 2 of 19 sites. The learned potential's fast quench often leaves such atoms, which a real glass needn't have. In r²SCAN+rVV10, cells with them typically have a harmonic mode at 1,800 to 2,100 cm⁻¹, which cells without them lack."]}, "run_times": ["r²SCAN+rVV10 relaxation, perturbation theory with a field and Allen–Feldman sums in our DFT code (100 atoms): 679 s on 16 vCPUs (AMD EPYC)."]}